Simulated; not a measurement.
{"material": "amorphous Si₆₆Zr₂₅Al₉ oxide", "family": "silicate glasses and oxynitrides", "design": {"base": "Si", "second": "Zr", "second_percent": 25, "third": "Al", "third_percent": 9, "fourth": null, "fourth_percent": 0, "nitrogen": 0}, "nominal_atomic_percent": {"Al": 3.05, "O": 66.16, "Si": 22.34, "Zr": 8.46}, "method": "One cell of this glass, which learned potentials quenched from the melt and DFT then relaxed. One cell's values scatter about the glass's. Springs kept the hot anions from pairing. So fast a quench leaves more disorder than a real glass has, and the composition may really crystallise or unmix. VASP then calculated the cells in r²SCAN+rVV10 at one k-point, without spin. A cell counts as relaxed if no force is over 0.15 eV/Å. A learned potential proposes how the ions follow a strain or a field, and directions in which it slides are pinned. That can leave one cell's modulus a fifth too high. The moduli are Voigt's averages, an upper bound. Neighbours are counted within 1.32 times the cation's usual distance to its three nearest anions, and their means are over the cations. The mean bond length averages each kind of bond's median. The formation energy is from the elements' crystals and molecules, whose runs had their own cutoff and k-meshes, with no correction. The electrons' responses are plain r²SCAN's. The spectrum is of independent electrons on a finer mesh, with the empty bands raised by HSE06's shift. Tauc's line is fitted where α is 30,000 to 200,000 per cm, and no gap is given where it ends well below the cells' lowest transitions. The index is at 633 nm, from ε∞ in a finite field, with that spectrum's dispersion.", "check_against_measurements": {"summary": "Against measurements on dense films and bulk glasses of oxides and oxynitrides, this method's mean error, and its root-mean-square error in a change, were: density 1% low and 5% (45 cases); Young's modulus 18% low and 21% (29 cases); index 1% high and 3% (34 cases); dielectric constant κ 3% low and 37% (76 cases); Tauc gap 13% low and 23% (31 cases, and 1 with no value). Over amorphous materials of all sorts, they were 1% high and 2% for 50 bond lengths, and 1% high and 13% for 53 coordination numbers. No formation energy or thermal conductivity was compared.", "properties": {"density": {"bar": "met", "least_change_taken_as_resolved": "12%"}, "Young's modulus": {"bar": "missed, with an error in a change of 21% (23% among films), against a bar of 11% and 64% for predicting no change", "least_change_taken_as_resolved": "26%"}, "refractive index": {"bar": "missed, with an error in a change of 4.1% among films, against a bar of 3.5% and 19% for predicting no change", "least_change_taken_as_resolved": "7%"}, "dielectric constant κ": {"bar": "missed, with an error in a change of 37% (45% among films), against a bar of 15% and 90% for predicting no change", "least_change_taken_as_resolved": "57%"}, "Tauc gap": {"bar": "missed, with an error in a change of 23%, against a bar of 9% and 39% for predicting no change", "least_change_taken_as_resolved": "26%"}, "mean bond length": {"bar": "missed, with an error in a change of 2.7% among films, against a bar of 2% and 22% for predicting no change", "least_change_taken_as_resolved": "4%"}, "mean coordination number": {"bar": "missed, with an error in a change of 13% (15% among films), against a bar of 10% and 69% for predicting no change", "least_change_taken_as_resolved": "17%"}}}, "atoms_in_the_cell": {"Al": 2, "O": 67, "Si": 23, "Zr": 9}, "density_g_per_cm3": 3.184, "youngs_modulus_gpa": 64.082, "mean_coordination": 4.412, "mean_bond_length_angstrom": 1.772, "formation_energy_ev_per_atom": -3.121, "static_dielectric_constant": 7.141, "refractive_index": 1.685, "tauc_gap_ev": 5.925, "bulk_modulus_gpa": 43.328, "shear_modulus_gpa": 25.561, "electronic_dielectric_constant": 2.786, "hse06_gap_between_levels_at_gamma_ev": 5.933, "failures": [], "structure_from_the_learned_potential": {"cubic_cell_side_angstrom": 11.108, "positions_angstrom": {"Al": [[6.123, 0.382, 3.735], [9.375, 4.384, 4.492]], "O": [[6.015, 1.669, 4.87], [8.736, 1.209, 10.899], [8.216, 7.602, 2.029], [1.441, 1.105, 5.801], [5.86, 9.926, 4.614], [3.33, 5.484, 11.068], [9.195, 1.345, 5.12], [3.816, 10.182, 8.669], [8.24, 1.475, 7.586], [6.332, 5.364, 8.662], [1.635, 6.054, 6.851], [1.585, 3.661, 6.035], [10.103, 3.387, 0.638], [5.858, 9.713, 0.729], [3.488, 5.448, 2.862], [3.543, 1.371, 10.345], [1.079, 9.558, 5.659], [4.401, 8.799, 2.648], [0.911, 4.843, 10.032], [5.912, 10.698, 7.091], [5.965, 4.093, 6.334], [3.264, 7.938, 10.153], [2.114, 10.788, 3.735], [7.463, 2.931, 1.259], [6.546, 6.878, 4.068], [3.625, 7.149, 5.474], [8.756, 6.083, 11.096], [10.165, 7.721, 6.522], [4.914, 0.387, 2.397], [1.362, 5.819, 4.289], [7.765, 0.16, 3.206], [3.522, 10.644, 6.044], [10.495, 10.841, 3.737], [4.231, 1.491, 7.79], [10.748, 3.528, 3.854], [1.013, 5.057, 1.86], [1.398, 9.549, 9.846], [4.885, 3.415, 1.595], [9.583, 1.722, 2.351], [8.092, 6.062, 6.551], [6.154, 2.623, 9.402], [0.487, 9.79, 1.719], [10.253, 10.982, 7.092], [3.156, 10.431, 0.967], [6.819, 10.431, 9.573], [10.436, 5.158, 5.895], [10.614, 7.701, 0.414], [4.171, 6.377, 7.844], [8.266, 8.777, 10.899], [1.122, 1.149, 1.929], [9.968, 5.887, 8.411], [5.994, 7.823, 10.045], [8.161, 9.7, 5.877], [5.143, 3.932, 4.047], [2.804, 2.844, 2.915], [10.618, 2.464, 7.032], [1.778, 2.011, 8.256], [8.399, 3.765, 9.56], [7.826, 3.602, 4.6], [6.132, 4.745, 10.901], [2.431, 8.329, 7.661], [9.014, 5.84, 3.662], [2.059, 3.073, 0.438], [6.807, 5.303, 2.171], [5.988, 8.13, 6.347], [3.325, 3.737, 9.283], [1.981, 7.462, 2.122]], "Si": [[9.165, 0.765, 3.617], [2.055, 10.785, 5.37], [6.598, 9.623, 6.087], [1.012, 5.129, 5.687], [8.925, 2.291, 0.947], [9.55, 1.283, 6.709], [3.267, 2.137, 8.945], [4.576, 10.037, 1.638], [1.115, 2.314, 6.813], [6.348, 4.089, 1.27], [2.712, 9.059, 9.084], [4.009, 3.919, 2.934], [6.723, 9.169, 10.575], [1.941, 6.011, 2.761], [0.797, 10.897, 2.782], [9.641, 6.268, 6.916], [9.004, 7.571, 0.583], [7.696, 6.398, 2.989], [2.934, 7.001, 6.937], [6.3, 3.245, 4.98], [4.354, 11.029, 7.402], [6.823, 4.085, 9.542], [2.349, 4.317, 10.519]], "Zr": [[4.982, 8.032, 4.324], [0.518, 3.183, 2.162], [7.49, 1.145, 9.345], [3.148, 1.441, 1.179], [10.011, 4.936, 10.124], [6.155, 5.978, 6.767], [1.311, 8.52, 0.522], [10.204, 9.519, 5.822], [4.65, 6.392, 9.876]]}}, "structure_relaxed_by_dft": {"cubic_cell_side_angstrom": 11.058, "positions_angstrom": {"Al": [[6.102, 0.36, 3.715], [9.347, 4.315, 4.54]], "O": [[6.003, 1.603, 4.896], [8.715, 1.261, 10.797], [8.16, 7.579, 2.125], [1.448, 1.112, 5.659], [5.83, 9.859, 4.583], [3.342, 5.477, 0.027], [9.197, 1.232, 5.045], [3.759, 10.209, 8.631], [8.202, 1.549, 7.475], [6.317, 5.39, 8.638], [1.616, 6.029, 6.873], [1.636, 3.668, 5.967], [10.059, 3.459, 0.662], [5.867, 9.786, 0.684], [3.452, 5.41, 2.933], [3.569, 1.418, 10.268], [1.077, 9.51, 5.613], [4.454, 8.71, 2.561], [0.934, 4.954, 10.027], [5.884, 10.674, 7.062], [5.938, 4.032, 6.374], [3.248, 7.915, 10.107], [2.111, 10.642, 3.634], [7.426, 2.937, 1.27], [6.515, 6.795, 4.164], [3.605, 7.073, 5.451], [8.45, 6.052, 0.053], [10.145, 7.685, 6.46], [4.876, 0.385, 2.41], [1.29, 5.876, 4.303], [7.723, 0.131, 3.126], [3.512, 10.607, 5.981], [10.46, 10.723, 3.604], [4.245, 1.543, 7.712], [10.729, 3.48, 3.892], [0.996, 5.031, 1.887], [1.336, 9.452, 9.788], [4.834, 3.381, 1.622], [9.557, 1.719, 2.299], [8.054, 6.04, 6.56], [6.185, 2.653, 9.345], [0.473, 9.652, 1.575], [10.206, 10.927, 7.088], [3.16, 10.402, 0.926], [6.871, 10.359, 9.45], [10.379, 5.115, 5.942], [10.503, 7.37, 0.364], [4.153, 6.343, 7.836], [8.267, 8.782, 10.935], [1.12, 1.095, 1.851], [9.919, 5.992, 8.464], [5.994, 7.812, 10.039], [8.112, 9.638, 5.855], [5.103, 3.853, 4.087], [2.746, 2.812, 2.921], [10.598, 2.46, 6.907], [1.793, 1.993, 8.154], [8.432, 3.865, 9.554], [7.802, 3.535, 4.644], [6.069, 4.719, 10.859], [2.449, 8.324, 7.607], [8.972, 5.737, 3.654], [2.027, 3.073, 0.428], [6.698, 5.289, 2.215], [5.904, 8.104, 6.349], [3.283, 3.777, 9.223], [1.984, 7.439, 2.125]], "Si": [[9.14, 0.707, 3.524], [2.054, 10.723, 5.273], [6.548, 9.577, 6.073], [0.998, 5.126, 5.687], [8.894, 2.334, 0.909], [9.528, 1.273, 6.639], [3.268, 2.178, 8.867], [4.572, 10.001, 1.606], [1.144, 2.306, 6.703], [6.29, 4.077, 1.279], [2.695, 9.046, 9.038], [3.967, 3.875, 2.976], [6.736, 9.166, 10.525], [1.913, 5.994, 2.788], [0.808, 10.758, 2.651], [9.599, 6.264, 6.939], [8.87, 7.493, 0.642], [7.637, 6.331, 3.045], [2.924, 6.964, 6.927], [6.273, 3.181, 5.026], [4.326, 11.022, 7.346], [6.85, 4.123, 9.508], [2.341, 4.342, 10.496]], "Zr": [[4.94, 7.981, 4.295], [0.523, 3.14, 2.182], [7.481, 1.151, 9.237], [3.153, 1.444, 1.142], [9.98, 5.113, 10.222], [6.11, 5.949, 6.721], [1.266, 8.309, 0.432], [10.154, 9.487, 5.771], [4.666, 6.364, 9.863]]}}, "run_times": ["melt and quench on the learned potential PET-MAD-S 1.6 (with VASP's single points, to correct its pressure), 6 runs (98 to 101 atoms): 6,427 to 9,615 s each on 4 vCPUs (AMD EPYC).", "r²SCAN+rVV10 relaxation in VASP, 6 runs (98 to 101 atoms): 264 to 977 s each on 16 vCPUs (AMD EPYC, Intel Xeon).", "r²SCAN response to a field in VASP, 4 runs (100 to 101 atoms): 894 to 5,492 s each on 16 vCPUs (AMD EPYC, Intel Xeon).", "r²SCAN+rVV10 force constants in VASP, 4 runs (100 to 101 atoms): 463 to 1,250 s each on 16 vCPUs (AMD EPYC).", "r²SCAN+rVV10 elastic constants in VASP, 6 runs (98 to 101 atoms): 596 to 1,162 s each on 16 vCPUs (AMD EPYC, Intel Xeon).", "HSE06 levels in VASP, 4 runs (100 to 101 atoms): 151 to 299 s each on 16 vCPUs (AMD EPYC, Intel Xeon).", "r²SCAN optical spectrum in VASP, 4 runs (100 to 101 atoms): 659 to 901 s each on 16 vCPUs (AMD EPYC)."]}